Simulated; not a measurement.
{"formula": "YSeF", "space_group": "P2_1/m", "property": "Seebeck coefficient against doping and temperature", "of": {"carriers": "electrons"}, "method": {"name": "Boltzmann equation at a constant relaxation time, on r²SCAN's bands with spin–orbit coupling", "program": "The DFT code and BoltzTraP2 26.3.1", "known_error": "In our only tests with gaps over 1 eV in r²SCAN, on three oxides and TiCoSb, whose gaps reach 2.2 eV, it fell short of all 14 measured coefficients, typically by a third. Our checks add no k-points between the lines that a note describes, so a value can occasionally be off by several times what they show, above all where many bands cross near an edge, as in a supercell."}, "notes": ["Each mass is that of one parabolic band with as many electrons and the same conductivity or Seebeck coefficient.", "While one sign of carrier conducts, the coefficient depends on how the relaxation time changes with energy, and not on its length. The second set of values has scattering in proportion to the density of states, which in doped crystals missed measurements by more, nearly always falling short, and sometimes had the wrong sign.", "The highest power factor is sought among the dopings of 10¹⁷ to 10²¹ per cm³ that give the coefficient the carriers' own sign, and leave the Fermi level within 0.5 eV of the gap.", "Doping only moves the Fermi level in the static crystal's bands, which is crude at 10²¹ per cm³. Phonon drag and polarons are left out, and whether the crystal can be so doped or so heated isn't calculated.", "The remaining notes are on the crystal's structure and ground state.", "The gap in r²SCAN is typically 20 to 30% too narrow, by our tests."], "caution": "Some of these results are doubtful; see the notes after them.", "values": {"net_doping_per_cm3": [1e+18, 1e+19, 1e+20, 1e+21], "seebeck_coefficient_microvolt_per_K": {"300 K": [-595, -398, -209, -55], "600 K": [-676, -478, -281, -95], "900 K": [-713, -514, -316, -122]}, "seebeck_coefficient_with_scattering_by_density_of_states_microvolt_per_K": {"300 K": [-545, -348, -158, -51], "600 K": [-638, -441, -247, -82], "900 K": [-686, -488, -292, -107]}, "seebeck_coefficient_by_axis_microvolt_per_K": {"best conducting": {"300 K": [-586, -388, -198, -49], "600 K": [-665, -467, -271, -92], "900 K": [-707, -509, -311, -122]}, "second": {"300 K": [-648, -451, -263, -74], "600 K": [-714, -516, -317, -106], "900 K": [-731, -533, -333, -122]}, "third": {"300 K": [-605, -406, -207, 10], "600 K": [-639, -440, -239, -34], "900 K": [-675, -476, -278, -99]}}, "conductivity_over_relaxation_time_1e18_per_ohm_m_s": {"300 K": [0.027, 0.27, 2.6, 21], "600 K": [0.023, 0.23, 2.3, 19], "900 K": [0.02, 0.2, 2.0, 17]}, "conductivity_over_relaxation_time_by_axis_1e18_per_ohm_m_s": {"best conducting": {"300 K": [0.067, 0.66, 6.3, 43], "600 K": [0.053, 0.52, 5.1, 40], "900 K": [0.045, 0.44, 4.4, 37]}, "second": {"300 K": [0.012, 0.12, 1.3, 19], "600 K": [0.015, 0.15, 1.6, 17], "900 K": [0.015, 0.15, 1.6, 15]}, "third": {"300 K": [0.0018, 0.018, 0.19, 0.83], "600 K": [0.0014, 0.014, 0.13, 0.69], "900 K": [0.001, 0.0099, 0.095, 0.61]}}, "fermi_level_above_the_conduction_band_bottom_eV": {"300 K": [-0.12, -0.06, 0.01, 0.14], "600 K": [-0.29, -0.17, -0.05, 0.13], "900 K": [-0.48, -0.3, -0.12, 0.11]}, "conductivity_mass_in_electron_masses": {"300 K": [1.1, 1.1, 1.1, 1.4], "600 K": [1.2, 1.2, 1.2, 1.5], "900 K": [1.4, 1.4, 1.4, 1.6]}, "seebeck_mass_in_electron_masses": {"300 K": [2.2, 2.2, 2.2, 1.9], "600 K": [2.1, 2.1, 2.0, 1.7], "900 K": [1.8, 1.8, 1.8, 1.5]}, "highest_power_factor_over_relaxation_time_1e10_W_per_m_K2_s": {"300 K": 13, "600 K": 24, "900 K": 30}, "doping_at_that_power_factor_per_cm3": {"300 K": 2e+20, "600 K": 4e+20, "900 K": 5e+20}, "seebeck_coefficient_at_that_power_factor_microvolt_per_K": {"300 K": -145, "600 K": -174, "900 K": -183}, "gap_of_these_bands_eV": 2.51}, "structure": {"cell": {"a": 9.982, "b": 4.086, "c": 13.033, "beta": 104.73}, "sites": [["Y", "2e", 0.0389, 0.25, 0.3799], ["Y", "2e", 0.377, 0.25, 0.8864], ["Y", "2e", 0.5443, 0.25, 0.3726], ["Y", "2e", 0.8831, 0.25, 0.8609], ["Se", "2e", 0.1602, 0.25, 0.9885], ["Se", "2e", 0.3289, 0.25, 0.4819], ["Se", "2e", 0.5868, 0.25, 0.7708], ["Se", "2e", 0.7579, 0.25, 0.2642], ["F", "2e", 0.0859, 0.25, 0.2062], ["F", "2e", 0.5503, 0.25, 0.0444], ["F", "2e", 0.9128, 0.25, 0.6935], ["F", "2e", 1.0189, 0.25, 0.5501]], "relaxed_in": "r²SCAN", "starting_structure": "a calculated one from the Materials Project"}, "ground_state": {"method": "r²SCAN", "program": "dft", "energy_above_hull_meV_per_atom": 12, "magnetic_order": "none"}, "notes_on_the_results": {"notes": ["The bands have a gap of 2.51 eV, against a gap of 2.57 eV without spin–orbit coupling.", "The sums count the calculated bands' states within 1.2 eV of the band edges, with BoltzTraP2's limit on the Fermi function's argument (fd._FD_XMAX) set to 60. For the second set, our script finds the mean squared velocity at each energy in bins of 0.005 meV, on up to eight randomly shifted k-meshes.", "BoltzTraP2 interpolated the bands from 1,582 k-points that symmetry leaves distinct, and misses further points near the edges by about 1 meV. The crystal's lattice planes lie up to 12.6 Å apart, so each k-point near a band edge was put on a line of 16 across the zone, at right angles to those planes. As a check, the sums were repeated with lines of half as many, and with a Fourier series that is smoother from one line to the next, each time with other random shifts. That changes the given tables of Seebeck coefficients and conductivities by 4% or less, with a coefficient's size taken as at least 86 μV/K and at most 500.", "The values without an axis are for grains of all orientations side by side. In so low a symmetry the axes are the conductivity's principal ones, which are found anew at each doping and temperature. It can conduct under 5% as well along the third as it does at best, so the coefficient there is of little use."]}, "run_times": {"this_property": ["r²SCAN+SOC single point with band energies, 4 runs (24 atoms, 18 k-points): from 44 s (bands at 25 k-points) to 2.1 min (bands at 102 k-points) on 16 vCPUs (AMD EPYC), summing to 6.2 min.", "r²SCAN+SOC single point with band energies, 9 runs (24 atoms, 18 k-points): from 1.7 min (bands at 144 k-points) to 13 min (bands at 145 k-points) on 16 vCPUs (Intel Xeon), summing to 47 min.", "BoltzTraP2, band interpolation and Boltzmann transport, 3 runs (24 atoms, 17 bands): from 9 s (798 irreducible k-points) to 24 s (1,582 irreducible k-points) on 4 vCPUs (AMD EPYC), summing to 51 s.", "Together these used 14 vCPU-hours."]}}